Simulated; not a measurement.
{"formula": "BaAl2Si2O8", "space_group": "C2/c", "property": "band gap", "method": {"name": "HSE06, without phonons or spin–orbit coupling, but for the values that name the coupling", "program": "dft"}, "notes": ["HSE06's band edges were sought on its k-mesh, at points where the ground state's bands lie at or near their edges, and where its own levels pointed to a narrower gap. So a place that symmetry doesn't fix is usually taken from those bands, and is only rough.", "Coordinates of k are in the reciprocal axes of the conventional cell."], "structure": {"cell": {"a": 13.31, "b": 13.079, "c": 8.657, "beta": 100.89}, "sites": [["Ba", "8f", 0.1856, 0.25, 0.2173], ["Al", "8f", 0.0768, 0.1273, 0.534], ["Al", "8f", 0.1332, 0.4331, 0.8907], ["Si", "8f", 0.0763, 0.3648, 0.5251], ["Si", "8f", 0.1416, 0.0688, 0.9019], ["O", "8f", 0.0467, 0.3712, 0.9891], ["O", "8f", 0.0557, 0.1192, 0.9897], ["O", "8f", 0.1069, 0.25, 0.4762], ["O", "8f", 0.1175, 0.4356, 0.3967], ["O", "8f", 0.1309, 0.054, 0.402], ["O", "8f", 0.1353, 0.3863, 0.7033], ["O", "8f", 0.1395, 0.1137, 0.7275], ["O", "8f", 0.2496, 0.1123, 0.0028]], "relaxed_in": "r²SCAN", "starting_structure": "a calculated one from the Materials Project"}, "values": {"band_gap_eV": 6.65, "gap_type": "indirect, but nearly direct", "valence_top_at": "near k = (0.53, 0.13, −0.31)", "conduction_bottom_at": "Γ", "least_direct_gap_eV": 6.67, "least_direct_gap_at": "Γ", "band_gap_with_spin_orbit_eV": 6.65}, "ground_state": {"method": "r²SCAN", "program": "dft", "energy_above_hull_meV_per_atom": 0, "band_gap_eV": 5.53, "magnetic_order": "none"}, "notes_on_the_results": {"notes": ["Spin–orbit coupling doesn't change the gap in r²SCAN on this structure, and so is taken not to change HSE06's."], "on_the_method": {"known_error": "In our tests on 19 crystals other than halides to which it gave over 6 eV, HSE06 missed the measured gap, mostly an edge of absorption, by 0.65 eV on average, and was usually too narrow."}}, "run_times": {"this_property": ["HSE06 single point with band energies (52 atoms, 8 k-points, bands at 4 k-points): 44 s on 32 vCPUs (AMD EPYC).", "r²SCAN+SOC single point with band energies (52 atoms, 18 k-points, with a search for the band edges over many further k-points): 76 s on 16 vCPUs (AMD EPYC).", "Together these used 44 vCPU-minutes.", "Of these, the runs added for a study of the band edges with spin–orbit coupling (methods run: r²SCAN+SOC) used 20 vCPU-minutes.", "A calculation may also rest on runs that weren't added for it."]}}